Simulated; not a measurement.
{"material": "Fd-3m YPt₂(100) on Pa-3 CoS₂(100)", "family": "joints between two conductors", "design": {"substrate": "CoS2", "film": "YPt2", "fit": 1}, "method": "One abrupt interface between two stoichiometric slabs in vacuum, at 0 K, with the film strained to the substrate. Indices are on the axes of each space group's standard setting. Each crystal was relaxed beforehand in r²SCAN+rVV10 in VASP. The learned potential PET-MAD ranked its faces and endings, and with D3 chose the arrangement, and but for magnetic metals and some other magnets set the film's thinning and inner displacements and each slab's far face, which DFT holds as they are. r²SCAN+rVV10 in our DFT code (PAW, 480 eV, dipole correction) relaxed up to 6 Å on each side of the interface, and the same atoms of each slab alone, for up to three pairs of endings. The values are those of the pair with the highest work of separation less the cost of its two cuts, which is the potential's less what the bare slabs gain in DFT.", "check_against_measurements": {"summary": "The works were compared with published values for 30 pairs. The 6 pairs of solid elements, whose values rest on estimated surface energies, were 0.27 J/m² off (root mean square), but the 24 of a metal on a carbide, nitride or boride, mostly measured as liquid drops and then raised by 28% (the median by which the solid metals' calculated surface energies exceed their liquids' measured surface tensions), were 1.3 J/m² too high on average, and their differences hardly beat predicting none (1.15 against 1.26 J/m²). The work functions of 41 faces, nearly all of elements, were 0.31 eV off, and 0.11 eV too low on average. Works between other compounds, and the distance, are unchecked. About a fifth of the library was added after this comparison: most of its magnets, ordered alloys and semimetals, every crystal of over 24 atoms, and those with Pr, Nd or a noble gas.", "properties": {"work of separation": {"bar": "missed, with an error in a change of 1.18 J/m², against a bar of 0.45 and 1.44 for predicting no change", "least_change_taken_as_resolved": "1.45 J/m²"}, "contact potential": {"bar": "missed, with an error in a change of 0.41 eV, against a bar of 0.30 and 0.82 for predicting no change", "least_change_taken_as_resolved": "0.45 eV"}}}, "warnings": ["r²SCAN often makes a magnetic metal's moments too large, as it may CoS₂'s.", "Nothing tests how far the two crystals would react in time, or whether this interface could be grown. Other faces, endings or oxygen contents can give very different values."], "caution": "Some of these results are doubtful; see the notes after them.", "substrate": {"formula": "CoS2", "space_group": "Pa-3", "lattice_lengths_A": [5.504, 5.504, 5.504], "face": "(100)", "cells_in_the_ending": 1, "outer_planes_before_relaxing": "S₂, Co₂ at 0.6 Å, S₂ at 1.2 Å, S₂ at 2.8 Å", "on_the_relaxed_bare_face": "each element's outermost atom lies at a depth of 0.0 Å for S and 0.7 Å for Co", "bare_work_function_eV": 4.79}, "film": {"formula": "YPt2", "space_group": "Fd-3m", "lattice_lengths_A": [7.633, 7.633, 7.633], "face": "(100)", "cells_in_the_ending": 1, "outer_planes_before_relaxing": "Y, Pt₂ at 1.0 Å, Y at 1.9 Å, Pt₂ at 2.9 Å", "on_the_relaxed_bare_face": "each element's outermost atom lies at a depth of 0.0 Å for Y and 0.8 Å for Pt", "note": "The lattice lengths are the unstrained crystal's, and the bare levels the strained film's.", "bare_work_function_eV": 3.12}, "fit": "1 cell of YPt₂(100) on 1 of CoS₂(100), with [01-1] along [010], in 30.3 Å² and 51 atoms; the film is strained by +2.0% and +2.0% in the plane and −1.9% along its normal", "values": {"work_of_separation_J_per_m2": 2.34, "shortest_distance_across_A": 2.28, "contact_potential_eV": -1.67}, "standard_errors": {}, "definitions": {"work_of_separation_J_per_m2": "The energy to part the interface into two relaxed slabs, with the film still strained.", "shortest_distance_across_A": "The shortest distance between an atom of the substrate and one of the film.", "contact_potential_eV": "The film's work function less the substrate's, on the bare faces that join."}, "search": ["the learned potential PET-MAD, with D3's dispersion, relaxed 56 placings of 3 pairs of endings, and has a work of separation of 2.20 J/m² for this one", "CoS₂ ends, before relaxing and in one cell of its face, in S₂, Co₂ at 0.6 Å, S₂ at 1.2 Å, S₂ at 2.8 Å", "YPt₂ ends, before relaxing and in one cell of its face, in Y, Pt₂ at 1.0 Å, Y at 1.9 Å, Pt₂ at 2.9 Å", "the potential has no spin, and was given Ni in place of Co", "in the search, magnetic CoS₂ kept its bulk's structure throughout"], "other_endings": ["in the same DFT with YPt₂ ending in Pt, Y at 1.0 Å, Pt₂ at 1.9 Å, Y at 2.9 Å (the cut goes through a plane of Pt₂, and leaves it partly filled, with Pt), which ranks 0.53 J/m² behind: contact potential −0.84 eV and work of separation 1.74 J/m², with a bare work function of 3.95 eV for YPt₂ and Pt–S nearest across (its joined cell's furthest atom, of Pt, moved 0.66 Å; less sure, for moments that reversed or collapsed)", "in the same DFT with YPt₂ ending in Pt₂, Y at 1.0 Å, Pt₂ at 1.9 Å, Y at 2.9 Å, which ranks 0.65 J/m² behind: contact potential −0.35 eV and work of separation 1.70 J/m², with a bare work function of 4.44 eV for YPt₂ and Pt–S nearest across (its joined cell's furthest atom, of Pt, moved 0.18 Å)"], "bonding": "shortest distance across 2.28 Å (Pt–S, the film's atom first); contacts within 1.17 times their covalent radii and 0.7 Å of both atoms' shortest: Pt–S 3.3 per nm² at 2.28 Å, Y–S 16.5 per nm² at 2.65–3.06 Å, Y–Co 6.6 per nm² at 2.65–3.07 Å, Pt–Co 3.3 per nm² at 2.94 Å", "magnetism": ["bulk CoS₂ is ferromagnetic, with 1.0 µB on Co and 1.0 µB for each formula unit, which came lowest from 6 collinear starts in VASP's r²SCAN before it was relaxed, by 59 meV for each magnetic atom; longer and non-collinear orders weren't tried, and the real crystal's may differ", "in our DFT code's spheres, which differ from VASP's, its magnetic atoms nearest the interface have 0.3 to 1.0 µB on Co, against 1.0 µB on Co at the bare face; inside the slab they have 1.0 µB on Co", "with spins started as in the bulk, the joined cell has 8.5 µB, and its parts 10.0"], "moments_of_the_structures_atoms_bohr_magnetons": [-0.04, -0.05, 1.11, 1.11, -0.04, -0.04, 0.01, 0.01, 0.97, 0.96, -0.02, -0.02, -0.01, -0.01, 1.04, 0.99, -0.01, -0.01, -0.01, -0.02, 0.91, 1.12, -0.05, 0.0, 0.0, -0.03, 1.04, -0.33, -0.01, -0.01, -0.0, -0.0, -0.0, -0.0, -0.0, 0.0, -0.0, -0.0, 0.0, -0.0, -0.0, 0.0, -0.01, 0.0, 0.01, 0.01, -0.0, -0.0, 0.01, 0.01, 0.0], "structure": {"cell_A": [[5.504, 0.0, 0.0], [0.0, 5.504, 0.0], [0.0, 0.0, 40.32]], "symbols": "S S Co Co S S S S Co Co S S S S Co Co S S S S Co Co S S S S Co Co S S Pt Pt Y Pt Pt Y Pt Pt Y Pt Pt Y Pt Pt Y Pt Pt Y Pt Pt Y", "substrate_atoms": 30, "positions_from_the_learned_potential_A": [[3.36, 4.9, 7.39], [4.9, 2.15, 7.39], [0.0, 0.0, 8.0], [2.75, 2.75, 8.0], [2.15, 0.6, 8.6], [0.6, 3.36, 8.6], [3.36, 3.36, 10.15], [4.9, 0.6, 10.15], [0.0, 2.75, 10.75], [2.75, 0.0, 10.75], [2.15, 2.15, 11.35], [0.6, 4.9, 11.35], [3.36, 4.9, 12.9], [4.9, 2.15, 12.9], [0.0, 0.0, 13.5], [2.75, 2.75, 13.5], [2.15, 0.6, 14.11], [0.6, 3.36, 14.11], [3.36, 3.36, 15.65], [4.9, 0.6, 15.65], [0.0, 2.75, 16.26], [2.75, 0.0, 16.26], [2.15, 2.15, 16.86], [0.6, 4.9, 16.86], [3.36, 4.9, 18.4], [4.9, 2.15, 18.4], [0.0, 0.0, 19.01], [2.75, 2.75, 19.01], [2.15, 0.6, 19.61], [0.6, 3.36, 19.61], [2.38, 3.39, 32.93], [5.33, 3.37, 32.91], [1.12, 0.64, 32.35], [3.86, 4.73, 31.16], [3.85, 2.02, 31.17], [1.11, 3.38, 30.33], [5.25, 0.63, 29.38], [2.48, 0.63, 29.36], [3.86, 3.38, 28.43], [1.1, 2.01, 27.52], [1.1, 4.76, 27.52], [3.85, 0.63, 26.58], [2.56, 3.36, 25.71], [5.32, 3.37, 25.58], [1.11, 0.64, 24.74], [3.83, 4.93, 23.92], [3.84, 2.14, 23.65], [1.18, 3.4, 22.97], [5.42, 0.6, 22.03], [2.59, 0.56, 21.84], [3.98, 3.63, 21.12]], "relaxed_positions_A": [[3.36, 4.9, 7.39], [4.9, 2.15, 7.39], [0.0, 0.0, 8.0], [2.75, 2.75, 8.0], [2.15, 0.6, 8.6], [0.6, 3.36, 8.6], [3.36, 3.36, 10.15], [4.9, 0.6, 10.15], [0.0, 2.75, 10.75], [2.75, 0.0, 10.75], [2.15, 2.15, 11.35], [0.6, 4.9, 11.35], [3.36, 4.9, 12.9], [4.9, 2.15, 12.9], [0.0, 0.0, 13.5], [2.75, 2.75, 13.5], [2.15, 0.6, 14.11], [0.6, 3.36, 14.11], [3.33, 3.34, 15.65], [4.88, 0.58, 15.69], [-0.05, 2.71, 16.27], [2.73, -0.05, 16.26], [2.05, 2.1, 16.82], [0.59, 4.84, 16.91], [3.41, 4.83, 18.5], [4.7, 2.05, 18.52], [0.01, -0.01, 19.09], [2.6, 2.66, 18.83], [1.99, 0.8, 19.63], [1.12, 3.63, 20.17], [2.46, 3.46, 32.86], [5.41, 3.44, 32.85], [1.2, 0.71, 32.28], [3.93, 4.8, 31.1], [3.92, 2.09, 31.11], [1.19, 3.45, 30.27], [5.33, 0.7, 29.32], [2.56, 0.7, 29.3], [3.94, 3.45, 28.37], [1.18, 2.08, 27.46], [1.17, 4.83, 27.46], [3.93, 0.7, 26.52], [2.64, 3.45, 25.65], [5.37, 3.46, 25.52], [1.18, 0.7, 24.68], [3.9, 4.9, 23.76], [3.91, 2.09, 23.7], [1.28, 3.46, 22.87], [5.45, 0.7, 21.94], [2.64, 0.71, 21.81], [4.09, 3.44, 20.88]], "largest_force_eV_per_A": 0.045}, "notes_on_the_results": {"warnings": ["Of CoS₂'s 10 moments, 1 collapsed in the joined cell. No other order was tried, and the values belong to those states."]}, "run_times": ["structure search with the learned potential PET-MAD and D3 (51 atoms): 159 s on 16 vCPUs (AMD EPYC).", "r²SCAN+rVV10 relaxation of a slab in our DFT code, 2 runs (51 atoms): 623 to 1,053 s each on 16 vCPUs (AMD EPYC).", "r²SCAN+rVV10 single point of a slab in our DFT code (51 atoms): 1,285 s on 16 vCPUs (AMD EPYC).", "r²SCAN+rVV10 relaxation of a slab in our DFT code, 5 runs (21 to 51 atoms): 38 to 245 s each on 16 vCPUs (AMD EPYC).", "r²SCAN+rVV10 single point of a slab in our DFT code, 6 runs (21 to 51 atoms): 18 to 233 s each on 16 vCPUs (AMD EPYC)."]}